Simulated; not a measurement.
{"formula": "Sr2US4", "space_group": "Pbam", "property": "electric field gradients and quadrupole couplings", "method": {"name": "r²SCAN+rVV10", "program": "dft", "known_error": "In our tests on 74 crystals, none a known magnet or with a U, 83 quadrupole couplings lay typically 10% from the measured ones, but small ones can be far off, and in four salts with nearly degenerate d orbitals Fe's Mössbauer splittings were mostly 1.6 to 3 times too large."}, "notes": ["The gradients are for atoms at rest. Vzz is the tensor's principal value of largest size. A coupling is the size of eQVzz/h, for the isotope's tabulated quadrupole moment Q (Stone, IAEA, INDC(NDS)-0833, 2021). A site's number counts its element's sites in the structure's order.", "Spin–orbit coupling is left out, which can move the gradients at and beside U. In our tests it moved some heavy elements' by next to nothing, and Bi's in Bi₂Se₃ by over half.", "The gradients are those of the magnetic state, whose order, uneven filling of the orbitals or slight distortion can give a site a gradient or an asymmetry that the structure's symmetry forbids. Where it makes a site's atoms differ, the largest is given. An NQR line leaves out the hyperfine field of that order, which would split it.", "The remaining notes are on the crystal's structure and ground state.", "A partly filled 5f shell has several states in r²SCAN, and a calculation can end in one that is up to 0.1 eV per atom above the lowest, with another gap and another ranking of the magnetic orders.", "The ground state's moments on uranium are the spins alone, without the orbital moments that spin–orbit coupling brings. The real moments on uranium, and their order, may be quite different, or they may vanish.", "r²SCAN puts the filled 5f levels of uranium too high and the empty ones too low, so the real gap may be much wider than r²SCAN's.", "With spin–orbit coupling a gap in r²SCAN+rVV10 is usually too narrow, so it needn't be nearer the real one than the gap without.", "r²SCAN+rVV10 can choose the wrong magnetic order, or give one to a crystal that really has none."], "caution": "Some of these results are doubtful; see the notes after them.", "structure": {"cell": {"a": 7.336, "b": 11.992, "c": 4.227}, "sites": [["Sr", "4g", 0.0837, 0.3176, 0], ["U", "2b", 0, 0, 0.5], ["S", "4g", 0.2314, 0.0483, 0], ["S", "4h", 0.1346, 0.795, 0.5]], "relaxed_in": "r²SCAN+rVV10", "starting_structure": "a calculated one from the Alexandria database"}, "values": {"sites": {"Sr": {"Vzz_1e21_V_per_m2": -3.37, "asymmetry": 0.99, "isotope": "87Sr", "quadrupole_coupling_size_MHz": 24.9, "highest_NQR_line_MHz": 3.79}, "U": {"Vzz_1e21_V_per_m2": null}, "S1": {"Vzz_1e21_V_per_m2": 1.34, "asymmetry": 0.16, "Vzz_axis": "at 70° to its shortest bond (to U)", "isotope": "33S", "quadrupole_coupling_size_MHz": 2.25, "highest_NQR_line_MHz": 1.13}, "S2": {"Vzz_1e21_V_per_m2": -1.33, "asymmetry": 0.35, "Vzz_axis": "towards a neighbouring U", "isotope": "33S", "quadrupole_coupling_size_MHz": 2.23, "highest_NQR_line_MHz": 1.14}}}, "ground_state": {"method": "r²SCAN+rVV10", "program": "dft", "energy_above_hull_meV_per_atom": 13, "magnetic_order": "ferromagnetic", "kind_of_order_is_decided_in_this_method": false}, "notes_on_the_results": {"notes": ["In 10²¹ V/m², Vzz comes out as +8.28 (asymmetry 0.69) at U. That isn't given as a value, since the f shell may be partly filled, and this calculation can't be relied on for which of its orbitals are filled.", "By Löwdin's projections, S1's p orbital along the axis of Vzz holds 1.57 electrons, and the two across it 1.55 each on average; S2's p orbital along the axis of Vzz holds 1.54 electrons, and the two across it 1.58 each on average. These counts move charge from anions to cations, so they compare only between sites with like neighbours, and to about 0.03 electron. In our tests an imbalance of under 0.2 electron followed the gradient poorly.", "Where the asymmetry is near 1, Vzz's sign and axis say little.", "The remaining notes are on the crystal's structure and ground state.", "The magnetic order is undecided, since the lowest states are too close to rank with confidence.", "The gap depends on the order: in r²SCAN+rVV10 and on the same k-points, another state, with opposed spins and no net moment, has a gap that is 0.05 eV wider."]}, "run_times": {"this_property": ["r²SCAN+rVV10 single point with electric field gradients (14 atoms, 120 k-points, spin-polarised): 61 s on 16 vCPUs (Intel Xeon).", "r²SCAN+rVV10 single point (14 atoms, 120 k-points, spin-polarised): 66 s on 16 vCPUs (Intel Xeon).", "Together these used 34 vCPU-minutes."]}}